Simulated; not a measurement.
{"formula": "C5H4O2N2", "space_group": "P2_1/m", "property": "electric field gradients and quadrupole couplings", "method": {"name": "r²SCAN+rVV10", "program": "dft", "known_error": "In our tests on 74 crystals, 83 quadrupole couplings of various elements lay typically 10% from the measured ones, and within 25% four times in five, though small ones can be far off."}, "notes": ["The gradients are for atoms at rest. Vzz is the tensor's principal value of largest size. A coupling is the size of eQVzz/h, for the isotope's tabulated quadrupole moment Q (Stone, IAEA, INDC(NDS)-0833, 2021). A site's number counts its element's sites in the structure's order.", "Our tests had no ²H, and no ¹⁴N in a molecule. Where water or a CH₃, NH₃ or NH₄ group turns, a measured coupling is an average, and can be far smaller.", "The remaining notes are on the crystal's structure and ground state.", "In a crystal of molecules, the gap in r²SCAN+rVV10 was typically 35 to 45% narrower than by G₀W₀ in our tests."], "caution": "Some of these results are doubtful; see the notes after them.", "structure": {"cell": {"a": 5.914, "b": 5.963, "c": 7.416, "beta": 111.28}, "sites": [["C", "2e", 0.0889, 0.25, 0.3326], ["C", "2e", 0.6377, 0.25, 0.0702], ["C", "2e", 0.6806, 0.25, 0.2666], ["C", "2e", 0.8055, 0.25, 0.8066], ["C", "2e", 0.8407, 0.25, 0.0178], ["H", "2e", 0.2702, 0.25, 0.4423], ["H", "2e", 0.4552, 0.25, 0.9636], ["H", "2e", 0.5346, 0.25, 0.3217], ["H", "2e", 0.9625, 0.25, 0.621], ["O", "2e", 0.0071, 0.25, 0.771], ["O", "2e", 0.6018, 0.25, 0.683], ["N", "2e", 0.067, 0.25, 0.1482], ["N", "2e", 0.906, 0.25, 0.3976]], "relaxed_in": "r²SCAN+rVV10", "starting_structure": "a measured one from the Crystallography Open Database"}, "values": {"sites": {"C1": {"Vzz_1e21_V_per_m2": 3.35, "asymmetry": 0.86}, "C2": {"Vzz_1e21_V_per_m2": 3.54, "asymmetry": 0.14}, "C3": {"Vzz_1e21_V_per_m2": 4.1, "asymmetry": 0.62}, "C4": {"Vzz_1e21_V_per_m2": 3.56, "asymmetry": 0.69}, "C5": {"Vzz_1e21_V_per_m2": 3.21, "asymmetry": 0.44}, "H1": {"Vzz_1e21_V_per_m2": 2.6, "asymmetry": 0.1, "isotope": "2H", "quadrupole_coupling_size_MHz": 0.18, "highest_NQR_line_MHz": 0.139}, "H2": {"Vzz_1e21_V_per_m2": 2.77, "asymmetry": 0.02, "isotope": "2H", "quadrupole_coupling_size_MHz": 0.192, "highest_NQR_line_MHz": 0.145}, "H3": {"Vzz_1e21_V_per_m2": 2.86, "asymmetry": 0.03, "isotope": "2H", "quadrupole_coupling_size_MHz": 0.198, "highest_NQR_line_MHz": 0.15}, "H4": {"Vzz_1e21_V_per_m2": 1.49, "asymmetry": 0.21, "isotope": "2H", "quadrupole_coupling_size_MHz": 0.103, "highest_NQR_line_MHz": 0.083}, "O1": {"Vzz_1e21_V_per_m2": 11.9, "asymmetry": 0.04, "isotope": "17O", "quadrupole_coupling_size_MHz": 7.38, "highest_NQR_line_MHz": 2.21}, "O2": {"Vzz_1e21_V_per_m2": -15.1, "asymmetry": 0.05, "isotope": "17O", "quadrupole_coupling_size_MHz": 9.33, "highest_NQR_line_MHz": 2.8}, "N1": {"Vzz_1e21_V_per_m2": -9.66, "asymmetry": 0.31, "Vzz_axis": "at 58° to its shortest bond (to C)", "isotope": "14N", "quadrupole_coupling_size_MHz": 4.77, "highest_NQR_line_MHz": 3.95}, "N2": {"Vzz_1e21_V_per_m2": -7.82, "asymmetry": 0.31, "Vzz_axis": "at 59° to its shortest bond (to C)", "isotope": "14N", "quadrupole_coupling_size_MHz": 3.86, "highest_NQR_line_MHz": 3.19}}}, "ground_state": {"method": "r²SCAN+rVV10", "program": "dft", "energy_above_hull_meV_per_atom": 229, "magnetic_order": "none"}, "notes_on_the_results": {"notes": ["By Löwdin's projections, N1's p orbital along the axis of Vzz holds 1.62 electrons, and the two across it 1.14 each on average; N2's p orbital along the axis of Vzz holds 1.54 electrons, and the two across it 1.18 each on average. These counts move charge from anions to cations, so they compare only between sites with like neighbours, and to about 0.03 electron. In our tests such counts followed large changes of a gradient, but not always those of about 10%.", "Where the asymmetry is near 1, Vzz's sign and axis say little.", "The remaining notes are on the crystal's structure and ground state.", "Its volume ends 8% smaller and its cell's b ends 6% shorter than in the measured structure from which it began. The calculation leaves out thermal and zero-point expansion."]}, "run_times": {"this_property": ["r²SCAN+rVV10 single point with electric field gradients (26 atoms, 160 k-points): 11 s on 16 vCPUs (Intel Xeon).", "r²SCAN+rVV10 single point (26 atoms, 160 k-points): 15 s on 16 vCPUs (Intel Xeon).", "Together these used 6.9 vCPU-minutes."]}}